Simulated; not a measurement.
{"title": "Diffusion of Ir through Ag, by vacancies", "series": ["Guests in Ag, on the host's site", "Ir in elemental metals, on the host's site"], "method": "Plane-wave PAW DFT in our DFT code, in a neutral periodic cell of the ideal crystal, of fixed size, at 0 K, with no zero-point energy or spin–orbit coupling. The learned potential PET-MAD-S 1.6 proposed starting structures, and gives none of the values. r²SCAN relaxed them with quicker settings: a 2×2×2 k-mesh, a smearing of 0.2 eV, coarser grids, larger cores for a host's late metals, and plane waves that fade out around 390 eV. r²SCAN's energies are single points at those structures, on a 6×6×6 mesh (interpolated from a coarser one) with that cutoff at 570 eV and a search for lower electronic and magnetic states, and are extrapolated from a smearing of 0.1 eV to none. PBEsol, RPBE and optB86b-vdW gave single points on the coarse mesh, with spin only where r²SCAN has moments and with those structures stretched to each one's own lattice, and take r²SCAN's correction for the mesh.", "search": "The potential found 3 forms and tried 31 paths between them. r²SCAN then made 4 relaxations, screened the saddles that could matter by single points, and made 3 climbing-image elastic bands, from bent starts. No saddle's vibrations were calculated. The search allows one vacancy, within 5.3 Å of the guest, and at most one host atom on a wrong site, so it leaves out clusters of vacancies. This is diffusion through the perfect lattice, while in a real film grain boundaries are often much faster.", "definitions": "The migration barrier is the highest saddle of the lowest path found on which the guest can travel without end, over the defect's lowest form. The pair has to travel as a whole, so the vacancy must also get round the guest, or leave it and come back. A binding energy is positive where the two attract. The activation energies are the highest saddle over the lone guest on its site, with and without the cost of making the vacancy, and hold at low temperature while few guests are paired. But where a vacancy costs less than the binding energy, most guests on these sites are paired in equilibrium, so the one with equilibrium vacancies counts from the pair, and equals the migration barrier. Clusters aren't allowed for. A guest that prefers another sort of site has to pay that difference too. A removed host atom joins the host. A relaxation volume is by how much the defect would swell a free crystal, and directions are on the conventional cell's three axes.", "known_errors": "Against measurements, the main method's activation energies were 7% off on average (0.23 eV, and at worst 32% too low, for Pt in Pt) for self-diffusion in 9 metals, and 6% off on average (0.22 eV, and at worst 17% too high, for Al in Zr) for 14 solutes in Ni, W, Ti and Zr. Differences between guests in one host were off by 0.28 eV, which is 74% of their mean size, and 10 of the 11 over 0.3 eV had the right sign. That misses our mark for the differences. The barrier wasn't checked apart from the other terms. In tests, a final mesh 1.6 times as dense moved 9 barriers by 0.01 eV on average (0.4% of their size, and 0.03 eV at most), and 21 vacancies' formation energies by 0.03 eV on average (1.4% of their size, and 0.13 eV at most). Cells of twice the size moved 14 barriers by 0.09 eV on average (3.0% of their size, and 0.39 eV at most), and 12 vacancies' formation energies by 0.07 eV on average (2.3% of their size, and 0.29 eV at most). VASP in our DFT code's place moved 7 barriers by 0.01 eV on average (0.3% of their size, and 0.02 eV at most), and 4 vacancies' formation energies by 0.01 eV on average (0.3% of their size, and 0.02 eV at most). The search can miss a lower path or form. Of 53 routes that a test searched again, twice as hard and with other potentials, 4 ended with a saddle or a resting form over 0.1 eV lower, and 2 with one that much higher, by up to 23% of the barrier. Binding energies are less sure in proportion. The denser mesh moved 7 of them by 0.03 eV on average (9% of their size, and 0.06 eV at most), and the larger cells moved 10 by 0.04 eV (10%, and 0.14 eV at most).", "host": {"name": "Ag", "structure": "face-centred cubic", "space_group": "Fm-3m (225)", "r²SCAN lattice constants, Å": [4.105, 4.105, 4.105], "r²SCAN bulk modulus, GPa": 104, "supercell": "108 sites, at least 12.31 Å from their images"}, "values": {"migration barrier, eV": {"r²SCAN": 1.49, "PBEsol": 1.53, "RPBE": 1.4, "optB86b-vdW": 1.46}, "vacancy's formation energy, eV": {"r²SCAN": 0.84, "PBEsol": 0.99, "RPBE": 0.64, "optB86b-vdW": 0.95}, "activation energy with equilibrium vacancies, eV": {"r²SCAN": 2.29, "PBEsol": 2.5, "RPBE": 2.02, "optB86b-vdW": 2.38}, "binding energy of the lowest pair, eV": {"r²SCAN": 0.04, "PBEsol": 0.03, "RPBE": 0.02, "optB86b-vdW": 0.03}, "activation energy at a fixed concentration of vacancies, eV": {"r²SCAN": 1.45, "PBEsol": 1.51, "RPBE": 1.38, "optB86b-vdW": 1.43}, "r²SCAN binding energy of a pair 5.03 Å apart, eV": -0.01, "the path's highest hop that moves the guest": {"in which": "the guest moves 3.01 Å", "its top over the lowest pair, eV": {"r²SCAN": 1.49, "PBEsol": 1.53, "RPBE": 1.4, "optB86b-vdW": 1.46}}, "directions": "That barrier is for travel in all three dimensions.", "agreement": "r²SCAN, PBEsol, RPBE and optB86b-vdW put the migration barrier from 1.40 to 1.53 eV, a spread of 9% of r²SCAN's value."}, "rates": {"about": "Each is log₁₀ of a rate in s⁻¹, as ν exp(−E/kT) with that functional's energy. ν is 1.8 THz, the frequency in a sine-shaped well of the limiting hop's r²SCAN height, length and mass. That leaves out the entropy and the number of equivalent hops, which can add two or more decades, and an error of 0.1 eV is 0.75 decades at 400 °C.", "one pair's passages over the highest saddle": {"100 °C": {"r²SCAN": -7.8, "PBEsol": -8.4, "RPBE": -6.6, "optB86b-vdW": -7.4}, "400 °C": {"r²SCAN": 1.1, "PBEsol": 0.8, "RPBE": 1.8, "optB86b-vdW": 1.3}, "800 °C": {"r²SCAN": 5.3, "PBEsol": 5.1, "RPBE": 5.7, "optB86b-vdW": 5.4}}, "one guest atom's, with equilibrium vacancies": {"100 °C": {"r²SCAN": -18.7, "PBEsol": -21.5, "RPBE": -15.0, "optB86b-vdW": -19.9}, "400 °C": {"r²SCAN": -4.9, "PBEsol": -6.4, "RPBE": -2.9, "optB86b-vdW": -5.5}, "800 °C": {"r²SCAN": 1.5, "PBEsol": 0.5, "RPBE": 2.8, "optB86b-vdW": 1.1}}}, "the lowest form, in r²SCAN": {"form": "The guest is on a site of Ag, 0.01 Å from its centre. Empty site: Ag (4.1 Å from the guest).", "guest's nearest atoms' distances, Å": {"Ag": [2.86, 2.86, 2.86, 2.86, 2.86, 2.86, 2.86, 2.86, 2.87, 2.87, 2.87, 2.87]}, "guest's Bader charge, e": -0.46, "guest's Bader volume, Å³": 19.8, "guest's moment, μB": 0.0, "relaxation volume, Å³": -10.1, "atoms around the guest (x y z from it, Å)": "Ag 0.00 -2.04 -2.00; Ag -2.00 -2.04 0.00; Ag 2.00 -2.04 0.00; Ag 0.00 -2.04 2.00; Ag -2.02 0.00 2.02; Ag -2.02 0.00 -2.02; Ag 2.02 0.00 2.02; Ag 2.02 0.00 -2.02; Ag 0.00 2.04 2.03; Ag 0.00 2.04 -2.03; Ag -2.03 2.04 0.00; Ag 2.03 2.04 0.00"}, "the highest saddle, in r²SCAN": {"on a hop in which": "the guest moves 3.01 Å", "guest's nearest atoms' distances, Å": {"Ag": [2.66, 2.67, 2.67, 2.67, 2.99, 3.0, 3.01, 3.01]}, "guest's Bader charge, e": -0.4, "guest's Bader volume, Å³": 24.0, "guest's moment, μB": 0.0, "relaxation volume, Å³": -6.7, "atoms around the guest (x y z from it, Å)": "Ag -1.03 1.03 2.23; Ag 1.04 -1.04 2.23; Ag -1.03 1.03 -2.23; Ag 1.04 -1.04 -2.23; Ag -0.88 2.86 0.00; Ag -2.86 0.88 0.00; Ag 2.88 -0.89 0.00; Ag 0.89 -2.88 0.00"}, "path": {"about": "Energies here are r²SCAN's with the quicker settings, over form A, which is the lowest with the final ones. These hops can be repeated without end, and each round advances the guest by 1.45 Å along [1 0 -1] on average.", "forms": {"A": {"energy, eV": 0.0, "form": "The guest is on a site of Ag, 0.01 Å from its centre. Empty site: Ag (4.1 Å from the guest)."}, "B": {"energy, eV": 0.06, "form": "The guest is on a site of Ag, 0.02 Å from its centre. Empty site: Ag (5.0 Å from the guest)."}, "C": {"energy, eV": 0.18, "form": "The guest is on a site of Ag, 0.06 Å from its centre. Empty site: Ag (3.0 Å from the guest)."}}, "hops": [{"from": "A", "to": "B", "in which": "an atom of Ag moves 2.82 Å", "top, eV": 0.6}, {"from": "B", "to": "C", "in which": "an atom of Ag moves 2.86 Å", "top, eV": 0.77}, {"from": "C", "to": "C", "in which": "the guest moves 3.01 Å", "top, eV": 1.39}, {"from": "C", "to": "B", "in which": "an atom of Ag moves 2.86 Å", "top, eV": 0.77}, {"from": "B", "to": "A", "in which": "an atom of Ag moves 2.82 Å", "top, eV": 0.6}]}, "run_times": ["r²SCAN relaxation of the perfect supercell, in our DFT code (108 atoms): 87 s on 16 vCPUs (AMD EPYC).", "r²SCAN single points at the full cutoff, on the fine mesh with a search for lower electronic states, and on the coarse mesh, in our DFT code, 6 runs (107 to 108 atoms): 48 to 83 s each on one H100.", "single points in PBEsol, RPBE, optB86b-vdW, in our DFT code, 4 runs (107 to 108 atoms): 11 to 24 s each on one H100.", "relaxations of a reference crystal or molecule in each functional, in our DFT code, 4 runs (1 atoms): 8 to 28 s each on 8 vCPUs (AMD EPYC, Intel Xeon).", "a search for forms and paths with the learned potential PET-MAD-S 1.6, which only proposes structures (107 atoms): 471 s on 8 vCPUs (Intel Xeon).", "a stretch of the search for the lowest path, which is many r²SCAN relaxations and elastic bands, in our DFT code (107 atoms): 71 s on one H100.", "a search for single sites' forms with the learned potential PET-MAD-S 1.6, which only proposes structures, 2 runs (107 to 108 atoms): 66 to 145 s each on 4 vCPUs (AMD EPYC, Intel Xeon).", "r²SCAN relaxations of one site, in our DFT code, 2 runs (107 to 108 atoms): 76 to 675 s each on 8 vCPUs (AMD EPYC, Intel Xeon Platinum 8259CL)."]}